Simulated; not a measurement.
{"formula": "Y5Ag4Ga", "space_group": "P4/mmm", "property": "orbital make-up of the electronic states", "method": {"name": "r²SCAN, with Löwdin's projections of the states", "program": "our DFT code", "known_error": "In our tests on 61 crystals, our DFT code and VASP agreed within 0.05 eV on a centre and 1 point on a share nine times in ten, but another choice of orbitals often changes a share by 10 to 60% of itself, and typically moves a centre by 0.1 eV, or by 0.3 for an early metal's d and 0.7 for a metal's p."}, "notes": ["Our DFT code projects the states on free atoms' orbitals, made orthogonal by Löwdin's method, and our own script averages over energy, so counts and shares are approximate.", "A shell's centre is the mean energy of the middle 80% of its filled states, over all its element's atoms, and its marks are the means around their 10% and 90% points. Its count includes its share of the bonds, so a formally empty shell has one too.", "Energies are from the Fermi level, and states are counted down to −12 eV, or −17 for Y 4d, Ga 4s and Ga 4p. A shell may have gaps between its marks, so its centre is a mean and needn't be a level. Weight in a distant band can pull a mark far out, and the centre too.", "Densities of states are of both spins, and are converged to about 5%, except beside narrow peaks and in dips. Those at the Fermi level are averaged over about 0.1 eV, so beside a steep edge they take in its tail.", "The rest of the states lies in shells that aren't named, such as most elements' outer s, or in no orbital, as between the atoms. Most metals' empty p shells aren't projected on, so their neighbours' counts and shares take in part of that weight.", "The d shell of Y is wide enough to take in part of the neighbours' states, so its weight in the filled states and at the Fermi level can be too high."], "values": {"filled_shells": {"Y 4d": {"electrons_per_atom": 2.1, "centre_eV": -1.97, "lower_mark_eV": -5.4, "upper_mark_eV": -0.3}, "Ag 4d": {"electrons_per_atom": 9.7, "centre_eV": -5.24, "lower_mark_eV": -5.6, "upper_mark_eV": -4.8}, "Ga 4s": {"electrons_per_atom": 1.2, "centre_eV": -6.42, "lower_mark_eV": -7.7, "upper_mark_eV": -3.8}, "Ga 4p": {"electrons_per_atom": 2.4, "centre_eV": -1.99, "lower_mark_eV": -4.7, "upper_mark_eV": -0.6}}, "states_at_the_fermi_level_per_eV_per_atom": 0.58, "mean_states_per_eV_per_atom_in_ranges_from_the_fermi_level": {"−1.5 to 0 eV": 0.59, "−0.3 to 0 eV": 0.58, "0 to 0.3 eV": 0.65, "0 to 1.5 eV": 0.86}, "shares_at_the_fermi_level_percent": {"Y 4d": 67, "Ga 4p": 6, "Ag 4d": 4, "the rest": 23}, "states_at_the_fermi_level_per_eV_per_atom_of_its_element": {"Y 4d": 0.77, "Ag 4d": 0.056, "Ga 4s": 0.022, "Ga 4p": 0.33}}, "structure": {"cell": {"a": 3.606, "c": 18.148}, "sites": [["Y", "1a", 0, 0, 0], ["Y", "2g", 0, 0, 0.2013], ["Y", "2g", 0, 0, 0.4029], ["Ag", "2h", 0.5, 0.5, 0.0996], ["Ag", "2h", 0.5, 0.5, 0.3022], ["Ga", "1d", 0.5, 0.5, 0.5]], "relaxed_in": "r²SCAN", "starting_structure": "a calculated one from the Alexandria database"}, "ground_state": {"method": "r²SCAN", "program": "our DFT code", "energy_above_hull_meV_per_atom": 17, "magnetic_order": "none"}, "notes_on_the_results": {"notes": ["Within 1.5 eV of the Fermi level the density of states, per eV and atom and averaged over about 0.1 eV, is highest (1.56) at +0.60 eV. It stays above half of that from +0.28 to +0.78 eV. Within 1.5 eV of the Fermi level it is lowest (0.30) at +0.90 eV."]}, "run_times": {"this_property": ["Our DFT code, r²SCAN single point with density of states (10 atoms, 300 k-points, 1,296-point k-mesh for the density of states): 22 s on 16 vCPUs (AMD EPYC)."]}}